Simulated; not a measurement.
{"formula": "BaNd2In2O7", "space_group": "P4_2/mnm", "property": "effective masses", "method": {"name": "r²SCAN without spin–orbit coupling or phonons, as the bare bands' conductivity masses, averaged over each edge's carriers at 300 K", "program": "Our DFT code and BoltzTraP2 26.3.1", "known_error": "We have no test with 4f electrons in the core, and in our tests against HSE06 with spin–orbit coupling, r²SCAN's mean masses were 8% off for the electrons of 12 semiconductors and 13% off for the holes of nine, which were mostly too light."}, "notes": ["A carrier's mass is the harmonic mean over directions.", "The distance to the next band is the least at one k-point, among the states within 0.1 eV of the edge.", "Spin–orbit coupling on its heavy atoms can change the masses markedly.", "Real 4f levels, which are left out, can lie within the gap, and then take the place of a band edge.", "Values are capped at 50 mₑ. A heavier mass is only rough, and the interpolation's noise can make it far too light.", "The remaining notes are on the crystal's structure and ground state.", "Nd is calculated as trivalent, with its 4f electrons held in the core, so their moment and levels are left out. Its PAW file is pslibrary's, regenerated with an added f projector that was set by agreement with VASP.", "The gap in r²SCAN is usually too narrow, but the 4f levels that are left out, above all Pr's and Tb's, can really lie inside a wide gap, and make the real one narrower still."], "values": {"electron_mass_mₑ": 0.38, "electron_masses_by_direction_mₑ": {"in the ab plane": 0.35, "along c": 0.47}, "electron_density_of_states_mass_mₑ": 0.38, "effective_density_of_conduction_states_at_300_K_per_cm3": 5.8e+18, "conduction_bottom_at": "Γ", "distance_to_the_next_conduction_band_eV": 0.2, "hole_mass_mₑ": 1.0, "hole_masses_by_direction_mₑ": {"in the ab plane": 0.66, "along c": "over 50"}, "hole_density_of_states_mass_mₑ": 2.6, "effective_density_of_valence_states_at_300_K_per_cm3": 1.1e+20, "valence_top_at": "Γ", "distance_to_the_next_valence_band_eV": 0.0}, "structure": {"cell": {"a": 5.913, "c": 20.53}, "sites": [["Ba", "4f", 0.2402, 0.2402, 0], ["Nd", "8j", 0.2219, 0.2219, 0.1852], ["In", "8j", 0.2411, 0.2411, 0.397], ["O", "4e", 0, 0, 0.0916], ["O", "4e", 0, 0, 0.3641], ["O", "4g", 0.2971, 0.7029, 0], ["O", "8h", 0, 0.5, 0.1169], ["O", "8j", 0.3194, 0.3194, 0.2887]], "relaxed_in": "r²SCAN", "starting_structure": "a calculated one from the Materials Project"}, "ground_state": {"method": "r²SCAN", "program": "our DFT code", "energy_above_hull_meV_per_atom": 0, "magnetic_order_without_4f_moments": "none"}, "notes_on_the_results": {"notes": ["Holes, whose edge lies at Γ: 0.66 mₑ in the ab plane and over 8700 along c, with a harmonic mean of 1.00. Their density-of-states mass, with all bands and valleys, is 2.60 mₑ. Two bands meet at the edge, to within 5 meV."]}, "run_times": {"this_property": ["Our DFT code, r²SCAN single point with band energies, 6 runs (48 atoms, 16 k-points): from 18 s (bands at 16 k-points) to 1.9 min (bands at 320 k-points) on 16 vCPUs (AMD EPYC), summing to 5.7 min.", "Our DFT code, r²SCAN single point with band energies (48 atoms, 16 k-points, bands at 1 k-point): 27 s on 4 vCPUs (AMD EPYC).", "BoltzTraP2, band interpolation and Boltzmann transport (48 atoms, 11 bands, 149 irreducible k-points): 8 s on 4 vCPUs (AMD EPYC).", "Together these used 94 vCPU-minutes."]}}